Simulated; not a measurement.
{"formula": "PbFe2(AsO4)2(OH)2", "space_group": "C2/m", "property": "lattice thermal conductivity", "of": {"temperature_K": 600}, "method": {"name": "the phonons' Boltzmann equation with three-phonon, four-phonon and isotope scattering but none by spins, and wave-like tunnelling between branches, on forces from r²SCAN+U", "program": "The DFT code, phono3py 4.13 and FourPhonon 1.3, with our own scripts for the force constants", "known_error": "In our tests near 300 K, some in PBEsol, crystals that were too anharmonic for this method or had imaginary modes came out at 0.3 to 4 times the measured value."}, "notes": ["The forces are those of the antiferromagnetic state that was calculated, at 0 K. Heat that the spins carry is left out, and so is their scattering of phonons. That scattering would lower the lattice's part, above all where the spins are disordered. In our test at 300 K, MnF₂, MnO and MnTe, and NiO and Fe₂O₃ with a U, came out at 0.7 to 1.4 times their measured conductivities, but Cr₂O₃ at 3.4 times.", "An element's sites are numbered in the order in which the structure lists them.", "Wavevectors q are in the reciprocal axes of the conventional cell.", "The vibrations are calculated without spin–orbit coupling, which can shift them with such heavy atoms.", "The remaining notes are on the crystal's structure and ground state.", "In our tests on oxides, the gap in r²SCAN with a U missed measured ones by 0.5 eV on average, and was about as often too wide as too narrow.", "r²SCAN+U can choose the wrong magnetic order, or give one to a crystal that really has none."], "caution": "Some of these results are doubtful; see the notes after them.", "structure": {"cell": {"a": 9.109, "b": 6.23, "c": 7.624, "beta": 114.01}, "sites": [["Pb", "2a", 0, 0, 0], ["Fe", "4f", 0.25, 0.25, 0.5], ["H", "4i", 0.2156, 0, 0.7383], ["As", "4i", 0.4194, 0, 0.2155], ["O", "4i", 0.1776, 0, 0.5983], ["O", "4i", 0.283, 0, 0.991], ["O", "4i", 0.3121, 0, 0.3591], ["O", "8j", 0.0353, 0.2761, 0.269]], "relaxed_in": "r²SCAN+U (U = 2.5 eV on Fe)", "starting_structure": "a measured one from the Crystallography Open Database"}, "values": {"conductivity_W_per_m_K": null}, "ground_state": {"method": "r²SCAN+U", "program": "dft", "energy_above_hull_meV_per_atom": 6, "magnetic_order": "antiferromagnetic"}, "notes_on_the_results": {"notes": ["The conductivity isn't settled, since the calculation gives its phonons a mean width of 12.8% of their frequencies, which is too wide for the method, whose limit is 8%. That width may be the method's error, since the crystal has stiff bonds, with phonons up to 3481 cm⁻¹, and where such bonds swing, as in a molecular ion, this method can overstate four-phonon scattering. Without four-phonon scattering, whose calculated rates are unsure once they are so high, the mean width would be 5.4%. The fitted force constants give no imaginary phonon.", "The solution itself came to 1.46 W/(m K), as a mean over directions. That and the figures below may be far off, and count as no values. In our tests, crystals that were too anharmonic mostly came out at 0.4 to 0.9 times their measured conductivities, but CuI at 4 times. The force constants were fitted to the forces in 44 randomly displaced supercells, with Born charges found by perturbation theory with PBEsol+U, on the crystal as relaxed in that, with a U of 3.5 eV on Fe.", "By direction, the solution came to 1.33 W/(m K) along a, 1.48 along b and 1.44 along c, and its principal values are 1.28, 1.48 and 1.63. The lowest lies 23° from a.", "The heat capacity is 3.09 MJ/(m³ K). In displacements as large as classical thermal motion's, the cubic forces are 24% of the harmonic ones. The strongest bonds set that figure, which says little of a loosely held atom. Over all the modes, most of which carry little heat, the phonons' widths are on average 12.8% of their frequencies, and would be 5.4% without four-phonon scattering. Four-phonon collisions make 27% of the scattering of those that carry the heat.", "Half of the heat is carried by phonons below 55 cm⁻¹, and nine tenths below 317, in a spectrum that reaches 3481 and whose widest gap runs from 1020 to 3435. Half is carried by free paths of over 2.4 nm, in modes that hold 1.1% of the heat capacity. Half is carried by phonons that are faster than 2.2 km/s, and half by those that live longer than 1.6 ps. These medians follow whichever modes still carry the heat, so more scattering can raise them.", "By frequency, in steps of 50 cm⁻¹ from zero, the shares of the heat are 46, 19, 12, 6, 4, 2, 1, 2, 2 and 2%, with 4% above 500. By branch, counted from the lowest at each wavevector, the first 6 carry 15, 22, 14, 6, 6 and 4%, and the other 45 together 33%.", "These are the 8 modes with the largest shares of the heat on this mesh of 490 wavevectors, each with its number of equivalent wavevectors, its frequency, speed and lifetime, and their joint share: branch 2 at q = (0, 1/7, 0), ×2, 23 cm⁻¹, 2.9 km/s, 21 ps, 4.2%; branch 2 at q = (1/5, 0, 0), ×2, 23 cm⁻¹, 2.5 km/s, 25 ps, 3.6%; branch 2 at q = (0, 0, 1/7), ×2, 20 cm⁻¹, 3.1 km/s, 15 ps, 2.9%; branch 3 at q = (0, 1/7, 0), ×2, 39 cm⁻¹, 4.2 km/s, 6.6 ps, 2.8%; branch 3 at q = (0, 0, 1/7), ×2, 34 cm⁻¹, 4.7 km/s, 6.1 ps, 2.5%; branch 1 at q = (1/5, 0, 0), ×2, 17 cm⁻¹, 2.2 km/s, 22 ps, 2.3%; branch 3 at q = (1/5, 0, −1/7), ×2, 39 cm⁻¹, 4.2 km/s, 5.7 ps, 2.2%; branch 3 at q = (1/5, 0, 0), ×2, 45 cm⁻¹, 5.0 km/s, 3.6 ps, 1.9%. The modes nearest Γ also stand for the longer waves that the mesh misses, so their shares, and those of the lowest frequencies, depend on the mesh. The four-phonon rates are sampled at random, so the lifetime and share of a mode that is scattered mostly that way can be far off.", "It would be 23% higher without four-phonon scattering, the same with one isotope of each element, and the same by relaxation times. Tunnelling between modes gives 51% of it, or 0.74 W/(m K), which is left out of the shares of the heat above. Our own correction for the longest sound waves, which phono3py's mesh samples poorly, gives 8% of the conductivity. In grains of 100 nm, whose walls scatter every phonon, it is 1.37 W/(m K), or 94% as much. That includes 0.74 W/(m K) of tunnelling, which was calculated again with the walls' scattering added to the modes' widths. Of the heat in those grains, tunnelling aside, half is carried below 78 cm⁻¹ and nine tenths below 364, and the lowest three branches carry 45%. With tunnelling, the conductivity within such a grain is 1.23 W/(m K) along a, 1.38 along b and 1.38 along c. Tunnelling isn't calculated again for the mean values without four-phonon scattering and with one isotope of each element, but is held at 0.74 W/(m K).", "By the fitted force constants, the lowest optical mode at Γ is 54 cm⁻¹, moving the atoms mostly along b, with 46% of its kinetic energy on Pb and 38% on O (28% on O2); and the lowest mode of the waves that double the cell, at q = (1/2, 1/2, 0), is 41 cm⁻¹, with 66% of its kinetic energy on Pb and 22% on O (13% on O2). A mode can be low because its atoms are heavy, so these shares needn't show which atom is held most loosely.", "At 600 K its phonons are strongly damped. Heat then also shifts their frequencies, which is left out, and can change the value by a third or more. The widths and the four-phonon share may be too high, and the conductivity too low, since the crystal has stiff bonds, with phonons up to 3481 cm⁻¹, and where such bonds swing, as in a molecular ion, this method can overstate four-phonon scattering. Hydrogen's zero-point motion is large, and its effect on the force constants is left out. In our test, r²SCAN gave LiH 1.5 times its measured conductivity, and NaH 3 times a pressed pellet's.", "A separate calculation of its harmonic spectrum, by frozen waves, found no imaginary mode at its own wavevectors."]}, "run_times": {"this_property": ["Drawing of randomly displaced supercells: 3 s on 4 vCPUs (AMD EPYC).", "r²SCAN+U single point, 48 runs (spin-polarised): from 21 s (102 atoms, 4 k-points) to 92 s (170 atoms, 6 k-points) on 16 vCPUs (AMD EPYC), summing to 37 min.", "PBEsol+U single point (34 atoms, 24 k-points, spin-polarised): 20 s on 4 vCPUs (AMD EPYC).", "PBEsol+U single point (34 atoms, 100 k-points, spin-polarised): 18 s on 16 vCPUs (AMD EPYC).", "PBEsol+U relaxation (34 atoms, 24 k-points, spin-polarised, 9 steps): 22 s on 16 vCPUs (AMD EPYC).", "PBEsol+U single point with band energies, 2 runs (34 atoms, 100 k-points, spin-polarised): 26 s (bands at 10 k-points) and 39 s (bands at 72 k-points) on 16 vCPUs (AMD EPYC).", "PBEsol+U DFPT permittivity and Born charges with their ground state (34 atoms, 36 k-points, further k-points of its own for the field's response, spin-polarised): 68 s on 16 vCPUs (AMD EPYC).", "phono3py and FourPhonon, phonon Boltzmann transport with three-phonon scattering and randomly sampled four-phonon processes, after a fit of force constants to given forces (17 atoms, 490 three-phonon q-points): 9.2 min on 16 vCPUs (AMD EPYC).", "Together these used 13 vCPU-hours."]}}